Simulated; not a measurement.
{"formula": "Ba2PdPoO6", "space_group": "Fm-3m", "property": "spin–orbit splittings at the band edges", "method": {"name": "r²SCAN with spin–orbit coupling", "program": "dft", "known_error": "In our tests on 11 semiconductors with no atom heavier than tellurium, r²SCAN's split-off energies were typically 5% under the measured ones (in Carrier and Wei, arXiv:cond-mat/0403409), while its gaps are usually too narrow, and its spin splittings have had only one test against measurement (Sakano et al., arXiv:1205.3005)."}, "notes": ["The bands, and so the gap, were made self-consistent with spin–orbit coupling, with no atom moved.", "The crystal has an inversion, which with time reversal keeps every level twofold, so no band's spins are split.", "The remaining notes are on the crystal's structure and ground state.", "Nearly all the compounds of Po from which the hull is built are copies of like elements' compounds, so a missing competing phase is likelier than usual.", "The ground state's two gaps alone don't show whether spin–orbit coupling has inverted the bands.", "Without spin–orbit coupling, the gap in r²SCAN of a compound of Pb, Bi or Po can be far wider than the real one, as it is in PbTe and Bi₂Te₃.", "With spin–orbit coupling a gap in r²SCAN is usually too narrow, unless the bands are inverted, so it needn't be nearer the real one than the gap without."], "caution": "Some of these results are doubtful; see the notes after them.", "values": {"r²SCAN_gap_without_the_coupling_eV": 0.38, "r²SCAN_gap_with_the_coupling_eV": 0.13, "valence_top_at": "L", "conduction_bottom_at": "L", "valence_spin_splitting_meV": 0, "valence_spin_splitting_coefficient_α_eV_Å": 0, "conduction_spin_splitting_meV": 0, "conduction_spin_splitting_coefficient_α_eV_Å": 0}, "structure": {"cell": {"a": 8.385}, "sites": [["Ba", "8c", 0.25, 0.25, 0.25], ["Pd", "4a", 0, 0, 0], ["Po", "4b", 0.5, 0.5, 0.5], ["O", "24e", 0.2429, 0, 0]], "relaxed_in": "r²SCAN", "starting_structure": "a guess, made by putting other elements into another crystal's structure, with its cell estimated from like compounds, by learned potentials and a fit to DFT's volumes"}, "ground_state": {"method": "r²SCAN", "program": "dft", "energy_above_hull_meV_per_atom": 0, "magnetic_order": "none"}, "notes_on_the_results": {"notes": ["In so narrow a gap the coupling may have inverted the bands, which this calculation doesn't check.", "Without the coupling, neither edge is a threefold level that lies clear of the other bands, so no split-off energy is given."]}, "run_times": {"this_property": ["r²SCAN+SOC single point with band energies (10 atoms, 5×5×5 k-mesh, with a search for the band edges over many further k-points): 53 s on 16 vCPUs (Intel Xeon)."]}}